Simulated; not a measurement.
{"property": "adsorption energy", "adsorbate": "Cu(hfac)2", "adsorbate_name": "bis(hexafluoroacetylacetonato)copper", "adsorbate_formula": "C10H2CuF12O4", "surface": "bare Cu(111)", "series": ["Adsorption of compounds of Cu on bare Cu(111), changing the ligands"], "definition": "The energy of the slab with one adsorbate, less those of the relaxed clean slab and the free adsorbate, so that a negative one means binding. It has no zero-point, thermal or spin–orbit term.", "method": "Plane-wave PAW DFT, with a dipole correction and Gaussian smearing of 0.2 eV, extrapolated to none. r²SCAN+rVV10 relaxed the slabs at a cutoff of 570 eV with a shifted 2×2 mesh, and their energies are single points with a shifted 3×3 mesh. rev-vdW-DF2 and vdW-DF2 each relaxed the lowest structure and its references again, with no search of its own (so a looser form may be lower in it) and with the slab scaled to its own lattice, at 510 eV (570 for vdW-DF2). The free adsorbate is in a box, at Γ with 0.01 eV of smearing, relaxed from a conformer that the learned potential OrbMol chose. The DFT code's cutoffs are the middle of a smooth edge, and its single points have its search for lower electronic states. The slab's runs have no spin, and that with the adsorbate was tested for a magnetic state.", "slab": "The slab was cut from the bulk crystal, with 4 atomic layers. The lowest 2 are held at the bulk's places. Its pattern was then repeated in a wider cell. Its cell has 108 Cu, and one adsorbate on one side, which is 0.67 per nm².", "search": "The learned potential PET-MAD with D3 and another learned potential proposed poses from 240 starts and 64 further moves. DFT took a few steps in 10 trials, and went on to relax 4. The search was for the whole molecule, and didn't look for its reactions, whose products may lie much lower. Starts were put in contact, so a barrier may lie between the gas and a structure here.", "known_errors": "Against 16 measured energies of NH₃ and small organic molecules on Cu, Ag, Au and Pt, r²SCAN+rVV10 failed our check. It missed them by 0.22 eV on average (31% of their mean), always binding too strongly, and changes between like cases by 0.22 eV (42%). The other methods' errors in the energies were 11% in rev-vdW-DF2, 34% in vdW-DF2 and 55% in RPBE (4 cases). None of those adsorbates had Cu or F. Against the RPA on its own structures, on Cu, Ru, Mo and TiN, r²SCAN+rVV10 bound molecules more strongly by 0.42 eV on average (44%, in 38 cases), and atoms and radicals by 0.45 eV (12%, in 17). rev-vdW-DF2 did so by 21% and 13%. In 70 random cases, two searches that were at least as thorough as this one differed by over 0.05 eV in five (by up to 1.2 eV, or about 50%), and in a sixth only one of them found a minimum with the molecule whole. So a lower structure is missed in a few per cent or more. In 25 cases, 1.3 to 2 times the area moved the energy by 0.02 eV on average (1%), and 0.19 at most. On ten metallic faces two more held layers moved CO's and O's energies by 0.06 eV on average (2%), and by 0.13 at most.", "doubts": ["Some of these results are doubtful; see the notes after them."], "adsorption_energy_eV": {"r²SCAN+rVV10": -2.13, "rev-vdW-DF2": -1.71, "vdW-DF2": -1.55}, "agreement": "The 3 functionals agree on the sign. They span 0.58 eV, or 27% of r²SCAN+rVV10's value.", "in_r²SCAN+rVV10": {"geometry": {"about": "A bond here is a distance within 0.4 Å of the sum of two covalent radii, or 0.3 Å with H.", "binding": "Its Cu is bonded to 3 Cu of the surface; 1 of its O is bonded to 2 Cu of the surface; 1 of its O is bonded to 1 Cu of the surface. Within the adsorbate 1 Cu–O bond opened.", "bonds_to_the_surface": {"adsorbate Cu (which had bonds to 4 O) to surface Cu": {"ang": [2.37, 2.4, 2.53], "bond_index_ICOBI": [0.2, 0.19, 0.17]}, "adsorbate O (which had bonds to 1 C and 1 Cu) to surface Cu": {"ang": [2.02, 2.27, 2.3], "bond_index_ICOBI": [0.14, 0.09, 0.07]}}, "height_of_its_lowest_O_over_the_outermost_Cu_ang": 1.79, "its_most_changed_bonds_free_and_adsorbed_ang": {"Cu–O": [[1.906, 4.467], [1.906, 2.117], [1.906, 2.003], [1.906, 1.987]], "C–F": [[1.339, 1.355], [1.337, 1.351], [1.339, 1.351], [1.337, 1.345]], "C–C": [[1.391, 1.406], [1.391, 1.403], [1.391, 1.384], [1.538, 1.542]]}, "angles_free_and_adsorbed_deg": {"at its bonded O": [[125.3], [121.0]]}, "largest_move_in_the_slab_but_for_H_ang": {"Cu": 0.14}, "shortest_distance_to_its_periodic_images_ang": 3.03}, "parts_of_the_energy_eV": {"straining_the_slab": 0.16, "straining_the_adsorbate": 2.66, "between_its_periodic_images_without_the_slab": -0.11, "joining_the_two_in_those_shapes": -4.84}, "rVV10's_term_within_the_whole_eV": -1.15, "bader_charges_e": {"net_on_the_adsorbate's_atoms": -1.02, "at_its_closest_bonds_before_and_after": {"adsorbate Cu (which had bonds to 4 O)": [1.24, 0.65], "adsorbate O (which had bonds to 1 C and 1 Cu)": [-1.15, -1.22], "surface Cu": [-0.03, -0.03]}}, "dipole_of_the_free_adsorbate_debye": 0.0, "work_function_clean_and_covered_eV": [4.94, 5.03], "d_band_centre_of_the_clean_site_from_the_fermi_level_eV": {"Cu": -2.6}, "moments_muB": {"free_adsorbate": 1.0, "clean_slab": 0.0, "slab_with_the_adsorbate": 0.0, "of_which_on_the_adsorbate_by_hirshfeld": 0.0}, "other_relaxed_structures": [{"binding": "Its Cu is bonded to 3 Cu of the surface; 1 of its O is bonded to 2 Cu of the surface; 1 of its O is bonded to 1 Cu of the surface. Within the adsorbate 1 Cu–O bond opened.", "closest_bonds": ["adsorbate Cu (which had bonds to 4 O) to surface Cu, 2.38 Å", "adsorbate Cu (which had bonds to 4 O) to surface Cu, 2.39 Å"], "energy_from_the_same_zero_eV": -2.08}, {"binding": "Its Cu is bonded to 3 Cu of the surface; 1 of its O is bonded to 1 Cu of the surface; 1 of its C is bonded to 1 Cu of the surface. Within the adsorbate 1 Cu–O bond opened.", "closest_bonds": ["adsorbate Cu (which had bonds to 4 O) to surface Cu, 2.40 Å", "adsorbate Cu (which had bonds to 4 O) to surface Cu, 2.46 Å"], "energy_from_the_same_zero_eV": -1.94}], "structure": {"about": "In Å, from the slab's nearest atom, with z along the outward normal.", "cell_ang": [[13.081, 0.0, 0.0], [-6.541, 11.329, 0.0], [0.0, 0.0, 30.0]], "adsorbate": ["Cu 5.31 -1.04 1.81", "F 8.09 2.29 4.72", "C 7.88 2.16 3.41", "F 9.08 2.35 2.79", "F 7.07 3.14 3.01", "C 7.31 0.77 3.06", "O 6.30 0.76 2.29", "C 7.99 -0.31 3.61", "C 7.60 -1.65 3.46", "C 8.51 -2.74 4.06", "F 7.79 -3.63 4.76", "F 9.13 -3.41 3.07", "F 9.46 -2.25 4.87", "O 6.60 -2.12 2.88", "H 8.86 -0.11 4.22", "F -1.29 0.68 2.96", "C -0.84 -0.52 3.37", "F -1.60 -1.46 2.77", "F -1.06 -0.61 4.68", "C 0.63 -0.70 2.98", "O 0.87 -0.57 1.74", "C 1.55 -0.98 3.98", "C 2.93 -1.09 3.72", "C 3.86 -1.45 4.90", "F 4.31 -2.70 4.75", "F 3.26 -1.36 6.09", "F 4.92 -0.63 4.91", "O 3.48 -0.93 2.62", "H 1.20 -1.09 4.99"], "nearest_atoms_of_the_slab": ["Cu 0.00 0.00 0.00", "Cu 6.56 1.21 0.08", "Cu 2.25 -1.30 0.05", "Cu 6.63 -1.31 -0.14", "Cu 4.37 0.00 -0.14", "Cu 4.42 -2.54 -0.03", "Cu 0.03 -2.59 -0.08", "Cu 8.76 2.49 -0.06", "Cu -2.16 -1.30 -0.07", "Cu 2.23 1.29 -0.08", "Cu 6.58 3.75 -0.05", "Cu -2.16 1.25 -0.06", "Cu 8.78 -2.56 -0.06", "Cu 6.58 -3.81 -0.04", "Cu 4.39 2.52 -0.06", "Cu 8.78 -0.04 -0.07", "Cu 8.76 -5.06 -0.05", "Cu 10.94 -3.82 -0.06", "Cu 0.03 2.52 -0.06", "Cu 10.94 3.76 -0.06", "Cu 1.50 -0.03 -2.05"]}}, "as_the_other_functionals_relaxed_it": {"rev-vdW-DF2": {"lattice_longer_by_percent": 1.3, "binding": "Its Cu is bonded to 3 Cu of the surface; 1 of its O is bonded to 1 Cu of the surface. Within the adsorbate 1 Cu–O bond opened.", "bond_from_its_Cu_to_Cu_ang": 2.43}, "vdW-DF2": {"lattice_longer_by_percent": 5.4, "binding": "Its Cu is bonded to 3 Cu of the surface; 1 of its O is bonded to 1 Cu of the surface. Within the adsorbate 1 Cu–O bond opened.", "bond_from_its_Cu_to_Cu_ang": 2.53}}, "orbital_levels_from_the_vacuum_eV": {"about": "An empty level within 1.2 eV of the vacuum is left out.", "r²SCAN+rVV10": {"free_adsorbate": {"highest_filled": -6.61, "lowest_empty": -4.73}}}, "notes_on_the_results": {"doubts": ["It counts as whole, but has 1 Cu–O bond stretched by over 18%, and so has gone part of the way to a reaction."]}, "runs_below": "They are those on the slab with its adsorbate, and any that ran out of memory. The references' had like inputs, and are left out with their warnings. The first steps were stopped after six on purpose, which the DFT code can call a failure.", "run_times": ["relaxations with a learned potential, and not DFT (137 atoms): 46 s on one shared H100.", "search for poses with the learned potential PET-MAD-S 1.6.0 and D3 (137 atoms): 1,919 s on 16 vCPUs (Intel Xeon).", "r²SCAN+rVV10 first steps from several poses in the DFT code, 3 runs (137 atoms): 2,098 to 3,372 s each on 16 vCPUs (AMD EPYC, Intel Xeon).", "r²SCAN+rVV10 relaxation, 3 runs (137 atoms): 400 to 1,625 s each on 16 vCPUs (AMD EPYC).", "run in the DFT code that needed more memory: 2,636 s on 16 vCPUs (AMD EPYC).", "r²SCAN+rVV10 relaxation (137 atoms): 1,411 s on 32 vCPUs (AMD EPYC).", "r²SCAN+rVV10 single point, 3 runs (137 atoms): 268 to 2,329 s each on 32 vCPUs (AMD EPYC).", "rev-vdW-DF2 relaxation (137 atoms): 1,505 s on 8 vCPUs (AMD EPYC).", "rev-vdW-DF2 single point (137 atoms): 100 s on 32 vCPUs (AMD EPYC).", "vdW-DF2 relaxation (137 atoms): 1,232 s on 16 vCPUs (AMD EPYC).", "vdW-DF2 single point (137 atoms): 130 s on 32 vCPUs (AMD EPYC)."]}